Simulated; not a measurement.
{"formula": "AuSb(PO4)2", "space_group": "C2/m", "property": "refractive index and optical absorption", "method": {"name": "r²SCAN by independent particles, moved to HSE06's gap, without excitons, local fields, phonons or spin–orbit coupling", "program": "dft", "known_error": "In our tests on 54 crystals with direct gaps over 1.2 eV, it missed the refractive index measured below the gap by 3% on average, while Abbe numbers were about a quarter too high, and absorption near the edge was often only half the measured."}, "notes": ["If p, d or f levels of Au and Sb form a band edge, spin–orbit coupling mixes them, which can brighten a weak or forbidden transition, though not one that parity forbids, and can shrink the spread between polarisations.", "The onsets share the error of HSE06's gap. In our tests on 31 oxides and halides of Zn, Cd, Ga, In, Ge, Sn or Sb, HSE06's gap was nearly always narrower than the measured one, by 0.55 eV on average.", "The remaining notes are on the crystal's structure and ground state.", "In our tests on compounds of Rh, Ir, Pd, Pt or Au with oxygen or a halogen, the gap in r²SCAN was typically 30 to 50% narrower than HSE06's, which may itself be too wide.", "With spin–orbit coupling a gap in r²SCAN is usually too narrow, so it needn't be nearer the real one than the gap without."], "caution": "Some of these results are doubtful; see the notes after them.", "structure": {"cell": {"a": 8.319, "b": 5.212, "c": 8.458, "beta": 100.99}, "sites": [["Au", "2a", 0, 0, 0], ["Sb", "2c", 0, 0, 0.5], ["P", "4i", 0.3169, 0, 0.3076], ["O", "4i", 0.2174, 0, 0.4446], ["O", "4i", 0.2245, 0, 0.1393], ["O", "8j", 0.0688, 0.2614, 0.6654]], "relaxed_in": "r²SCAN", "starting_structure": "a calculated one from the Alexandria database"}, "values": {"refractive_index_at_long_wavelengths": 1.7, "electronic_permittivity": 2.88, "refractive_index_at_589_nm": 1.73, "refractive_index_at_589_nm_by_polarisation": {"along b": 1.7, "at 31° from a": 1.7, "at 42° from c": 1.78}, "birefringence_at_long_wavelengths": 0.069, "birefringence_at_589_nm": 0.083, "abbe_number": 27, "onset_of_direct_absorption_at_1_per_μm_eV": 3.3, "onset_above_band_gap_eV": 0.42, "onset_of_direct_absorption_at_10_per_μm_eV": 5.9, "direct_absorption_at_589_nm_per_μm": 0, "efficiency_of_an_ideal_solar_cell_0.5_μm_thick_by_direct_absorption_percent": 2.2}, "ground_state": {"method": "r²SCAN", "program": "dft", "energy_above_hull_meV_per_atom": 30, "magnetic_order": "none"}, "notes_on_the_results": {"notes": ["Every transition is moved up by 0.96 eV, which makes the least direct gap 3.04 eV, as in HSE06. The band gap in HSE06 is 2.88 eV, and without phonons nothing is absorbed between the two.", "The transition across r²SCAN's least direct gap, at Γ, is forbidden or nearly so: its Kane energy 2|p|²/m is under 0.01 eV. No transition at that point up to 3.0 eV higher has a mean Kane energy of 1 eV.", "Some polarisation reaches 1 per μm at 3.19 eV, and at 3.47 eV all of them do, a spread of 0.28 eV. The first polarisation lies at 34° from c and the last along b, 90° apart.", "Up to 10 eV, the mean ε₂, smoothed, has peaks of 0.61 at 3.7 eV, 1.7 at 7.4 eV and 2.0 at 8.6 eV.", "Sunlight (AM1.5G) offers 2.6 mA/cm² above the band gap of 2.88 eV, of which a film 500 nm thick on a mirror, with no reflection at its front, absorbs 1.0 by direct transitions. With only the radiative loss of a perfect absorber with that gap, a film's efficiency would be 2.2%.", "Spin–orbit coupling, which is left out, narrows the least direct gap by 0.30 eV, and may move the onsets by as much. The Abbe number would be lower, with the edge so near to blue light."]}, "run_times": {"this_property": ["HSE06 single point with band energies (12 atoms, 63 k-points, bands at 7 k-points): 25 s on 16 vCPUs (AMD EPYC).", "r²SCAN single point with independent-particle optics, 2 runs (12 atoms, 108 k-points): 14 s (1 k-point for the optics, 18 empty bands) and 2.7 min (39 empty bands) on 4 vCPUs (AMD EPYC).", "Together these used 18 vCPU-minutes."]}}